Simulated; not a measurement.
{"formula": "NaSbCl2F4", "space_group": "P4_2/m", "property": "Mössbauer parameters", "of": {"nucleus": "121Sb"}, "method": {"name": "r²SCAN", "program": "dft", "known_error": "In our tests its isomer shifts missed 16 measured ones by 0.5 mm/s on average, and its quadrupole couplings missed 83 measured ones of various elements, three of them Sb's, by 10% in the median."}, "notes": ["The parameters are for atoms at rest. Velocities are for the γ ray of 37.13 keV. The coupling is eQVzz, for the ground level's tabulated quadrupole moment Q of −543 mb (Stone, IAEA, INDC(NDS)-0833, 2021).", "The isomer shift is against InSb, from the density at the nucleus by a straight line that is fitted to the measured shifts of 16 sites. In our tests that line put InSb itself at +0.47 mm/s, and not at zero. How well it ranks similar crystals hasn't been tested.", "Spin–orbit coupling is left out, which can move the gradients at and beside Sb. In our tests it moved some heavy elements' by next to nothing, and Bi's in Bi₂Se₃ by over half.", "The remaining notes are on the crystal's structure and ground state.", "The gap of a halide in r²SCAN is typically 25 to 35% too narrow, by our tests."], "structure": {"cell": {"a": 5.763, "c": 9.646}, "sites": [["Na", "2e", 0, 0, 0.25], ["Sb", "2c", 0, 0.5, 0], ["Cl", "4j", 0.3011, 0.2312, 0], ["F", "8k", 0.149, 0.6813, 0.1412]], "relaxed_in": "r²SCAN", "starting_structure": "a calculated one, made by putting other elements into a structure from the Materials Project or the Crystallography Open Database and relaxing it with the learned potential PET-OMat"}, "values": {"sites": {"Sb": {"isomer_shift_mm_per_s": 8.06, "quadrupole_coupling_mm_per_s": 3.09, "Vzz_1e21_V_per_m2": -7.06, "asymmetry": 0.12, "Vzz_axis": "at right angles to c"}}}, "ground_state": {"method": "r²SCAN", "program": "dft", "energy_above_hull_meV_per_atom": 14, "magnetic_order": "none"}, "notes_on_the_results": {"notes": ["By Löwdin's projections, Sb's valence shell holds 1.02 s and 1.69 p electrons, of which the p orbital along the axis of Vzz holds 0.68 electrons, and the two across it 0.50 each on average. These counts move charge from anions to cations, so they compare only between sites with like neighbours, and to about 0.03 electron. In our tests an imbalance of under 0.2 electron followed the gradient poorly. In a few test crystals an s electron was worth about −19 mm/s of shift, and a p electron +1."]}, "run_times": {"this_property": ["r²SCAN single point with electric field gradients (16 atoms, 128 k-points): 22 s on 4 vCPUs (Intel Xeon).", "r²SCAN single point (16 atoms, 128 k-points): 33 s on 4 vCPUs (Intel Xeon).", "Together these used 3.7 vCPU-minutes."]}}